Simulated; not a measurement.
{"formula": "BiSbO4", "space_group": "C2/c", "property": "relaxed structure and ground state", "method": {"name": "vdW-DF2", "program": "VASP 6.6.1", "in_general": "The crystal is relaxed with density functional theory in VASP, a plane-wave PAW code, using vdW-DF2, a nonlocal van der Waals functional, with spin. DFT starts from a learned potential's guess (PET-MAD or PET-OMat) where that lies near the starting structure, and from the starting structure too where the guess goes far. A few collinear magnetic orders are tried wherever a moment survives, and the relaxation keeps the starting symmetry unless such an order lowers it. All this is at 0 K, for perfectly ordered crystals, without zero-point energy, spin–orbit coupling or a Hubbard U. VASP gives the energies, forces and stresses, and our own optimiser moves the atoms and the cell, with the stress corrected for the finite cutoff.", "caveats": ["Spin–orbit coupling, which is left out, may narrow this gap. In our tests on 266 insulators with bismuth, pooled over methods from PBE and r²SCAN to hybrids and G₀W₀, it took 0.45 eV off the gap in the median, and up to 1.7."]}, "structure": {"cell": {"a": 12.362, "b": 5.079, "c": 5.739, "beta": 104.41}, "sites": [["Bi", "4e", 0, 0.2361, 0.25], ["Sb", "4c", 0.25, 0.25, 0], ["O", "8f", 0.0964, 0.0916, 0.9615], ["O", "8f", 0.1845, 0.4714, 0.6926]], "relaxed_in": "vdW-DF2", "starting_structure": "a measured one from the Crystallography Open Database", "before_relaxation": {"space_group": "C2/c", "cell": {"a": 12.029, "b": 4.878, "c": 5.452, "beta": 105.29}, "sites": [["Bi", "4e", 0, 0.2375, 0.25], ["Sb", "4c", 0.25, 0.25, 0], ["O", "8f", 0.095, 0.091, 0.966], ["O", "8f", 0.188, 0.458, 0.678]]}}, "values": {"volume_Å3_per_atom": 14.54, "density_g_per_cm3": 7.51, "formation_energy_eV_per_atom": -1.45, "band_gap_eV": 1.98, "least_direct_gap_eV": 2.02, "magnetic_order": "none"}, "measured": ["Measured at 293 K: a = 12.029 Å, b = 4.878 Å, c = 5.452 Å and β = 105.29° (Acta Chemica Scandinavica, 1995; COD 1558107). The relaxed volume is 13.1% larger. In the measured cell, the relaxed fractional coordinates put every atom within 0.12 Å of its measured place."], "notes_on_the_results": {"notes": ["Relaxed BiSbO₄: space group C2/c, 12 atoms in the primitive cell, 14.54 Å³ per atom, 7.51 g/cm³", "Neighbours: Bi has 6 O (2 at 2.22, 2 at 2.38 and 2 at 2.81 Å) [2 more O at 3.19 Å]. Sb has 6 O (2 at 2.02 and 4 at 2.08 Å) [SbO₆ octahedron, angles 81 to 99°]. O1 has 1 Sb at 2.02 Å and 2 Bi at 2.22 and 2.38 Å. O2 has 2 Sb at 2.08 Å (134° apart) and 1 Bi at 2.81 Å. The shortest Bi–Sb distance is 3.72 Å, Bi–Bi 3.74 Å and Sb–Sb 3.83 Å.", "Formation energy: −1.450 eV per atom, from rhombohedral Bi (space group R-3m), rhombohedral Sb (space group R-3m) and O₂ molecules.", "Magnetism: no moments survive from a start with parallel spins.", "Band gap (vdW-DF2): 1.98 eV, indirect, from Γ to a point near k = (0.67, 0, 0.03). The least direct gap is 2.02 eV, at a point near k = (0.61, 0, 0.03). Spin–orbit coupling, which is left out, may narrow this gap. In our tests on 266 insulators with bismuth, pooled over methods from PBE and r²SCAN to hybrids and G₀W₀, it took 0.45 eV off the gap in the median, and up to 1.7. Here k is in the reciprocal axes of the conventional cell."]}, "run_times": {"this_calculation": ["VASP, vdW-DF2 single point, 2 runs (12 atoms): 76 s (36 k-points, spin-polarised, light settings) and 2.1 min (120 k-points) on 16 vCPUs (Intel Xeon).", "The learned potential PET-OMat, finite-difference Hessian to precondition DFT's relaxation (12 atoms): 13 s on 4 vCPUs (AMD EPYC).", "VASP, vdW-DF2 relaxation (12 atoms, 36 k-points, 5 steps): 4.3 min on 16 vCPUs (Intel Xeon).", "VASP, vdW-DF2 single point with band energies (12 atoms, 60 k-points, bands at 158 k-points): 12 min on 16 vCPUs (AMD EPYC).", "Together these used 5.3 vCPU-hours."]}}